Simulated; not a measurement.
{"formula": "Y2AuSb4", "space_group": "P-4m2", "property": "optical response and colour of a metal", "method": {"name": "r²SCAN+rVV10", "program": "dft", "known_error": "In our tests on 21 metals, its reflectance near 633 nm missed the measured one by 4 percentage points in the median, but by 19 to 28 in copper, TiN and AuAl₂, and in an earlier test by 38 in VN."}, "notes": ["The spectrum is that of independent particles, without local fields or spin–orbit coupling. The free electrons' damping isn't calculated, but taken as 0.1 eV. The transitions between bands are smeared by 0.1 eV, and their lifetimes, which would smooth peaks and dips, are left out.", "A reflectance is a flat surface's at normal incidence, and the colour is that of its mirror reflection in daylight. They and ε are means over polarisations. The film is free-standing and has that mean ε, and the sunlight is AM1.5G. The sphere is far smaller than the wavelength, and a value for a range is a mean over photon energy. The dip is the lowest clear local minimum from 390 to 750 nm, and its place is only rough.", "The lowest plasmon is taken as the first energy at which ε₁ rises through zero with an ε₂ under 2, or under 5 if that zero is sharp. The strongest peak of energy loss can lie far higher. Over 8 eV ε₁ often grazes zero, so the plasmon can be many eV wide, and another zero could have counted. Its energy hasn't been tested against measurement."], "structure": {"cell": {"a": 4.363, "c": 9.632}, "sites": [["Y", "2g", 0, 0.5, 0.2428], ["Au", "1a", 0, 0, 0], ["Sb", "1c", 0.5, 0.5, 0.5], ["Sb", "1d", 0, 0, 0.5], ["Sb", "2g", 0, 0.5, 0.8379]], "relaxed_in": "r²SCAN+rVV10", "starting_structure": "a guess, made by putting other elements into a known structure and scaling its cell"}, "values": {"unscreened_plasma_energy_of_free_electrons_eV": 5.15, "least_unscreened_plasma_energy_over_polarisations_eV": 2.76, "polarisation_of_plasmon_and_onset": "across c", "lowest_plasmon_eV": 14.5, "interband_onset_eV": null, "reflectance_percent": {"450 nm": 47, "550 nm": 47, "633 nm": 47, "650 nm": 48}, "permittivity_at_633_nm": {"ε1": 1.2, "ε2": 12}, "dip_in_reflectance": {"wavelength_nm": 480, "reflectance_percent": 45}, "interband_ε2": {"0.5 eV": 37, "0.75 eV": 25, "1 eV": 26, "1.25 eV": 22, "1.5 eV": 12, "2 eV": 12, "3 eV": 14, "5 eV": 7.7}, "colour_CIELAB": {"L*": 74, "a*": 0, "b*": 0, "C*": 1}, "sunlight_absorbed_by_an_opaque_piece_percent": 41, "daylight_through_a_10_nm_film_percent": 32, "width_of_hyperbolic_range_eV": 0.0, "absorption_of_a_small_sphere_in_water_um2_per_um3": {"400 to 700 nm": 17, "700 to 1350 nm": 6.3}, "mean_interband_ε2_from_800_to_2500_nm": 23}, "ground_state": {"method": "r²SCAN+rVV10", "program": "dft", "energy_above_hull_meV_per_atom": 40, "magnetic_order": "none"}, "notes_on_the_results": {"notes": ["The free electrons' plasma energy is 5.15 eV (6.0 across c and 2.8 along c). The plasmon is given for light polarised across c, where the crystal conducts best. That polarisation's ε₁ first rises through zero at 2.53 eV, but with an ε₂ of 12 that is too damped to count as a plasmon. The lowest zero that is sharp, or has little loss, is the plasmon at 14.50 eV.", "Up to 8 eV, the mean ε₂ of the transitions between bands has a local peak of 16 at 2.8 eV. For light polarised across c, the ε₂ of the transitions between bands is already over 1 at 0.3 eV, the lowest energy that is looked at, so no onset is given. A clear window, in which it stays under 1 just above the plasmon, is looked for only where the plasmon lies under 5 eV.", "At 633 nm, by axis, ε is −2.7 + 11i across c and 8.8 + 13i along c. Depending on the polarisation, it reflects 49% across c and 41% along c, a contrast of 8 points.", "The absorption of a small sphere of it in water has no strong, clear peak between 0.5 and 5 eV, but rises to 69 μm² per μm³ by 5 eV. The sphere's plasmon needs ε₁ near −3.5 and a small ε₂.", "From 1.41 eV to 2.52 eV, ε₁ is negative for one polarisation and positive for another, and that is the widest of several such stretches. But to count as hyperbolic it has to be larger in size than ε₂ in both, and no such range is 0.05 eV wide. Within that stretch it comes nearest at 1.77 eV, where ε is −6.2 + 11i across c and 6.9 + 13i along c."]}, "run_times": {"this_property": ["r²SCAN+rVV10 single point with independent-particle optics (7 atoms, 294 k-points, 147-point k-mesh for the optics, 113 bands, k·p interpolation between the k-points): 64 s on 4 vCPUs (AMD EPYC)."]}}